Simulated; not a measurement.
{"formula": "C12H13ClN2OS", "space_group": "P-1", "property": "refractive index and optical absorption", "method": {"name": "r²SCAN+rVV10 by independent particles, moved to HSE06's gap, without excitons, local fields, phonons or spin–orbit coupling", "program": "dft", "known_error": "In our tests on three crystals of molecules or rare-gas atoms the refractive index was 6 to 9% too high, partly because their relaxed cells are denser than the measured ones."}, "notes": ["Local fields, which are strong in a molecule or a molecular ion, would lower the index most along its bonds, and can halve the birefringence, though they hardly changed a carbonate's.", "The onsets rest on HSE06's gap, which is too narrow in such crystals, and leave out excitons, which lower a real edge and so take back much of that error, or reverse it. In our two tests, that gap lay 0.3 and 0.4 eV above the measured edge of absorption.", "Coordinates of k are in the reciprocal axes of the conventional cell.", "The remaining notes are on the crystal's structure and ground state.", "In a crystal of molecules, the gap in r²SCAN+rVV10 was typically 35 to 45% narrower than by G₀W₀ in our tests."], "values": {"refractive_index_at_long_wavelengths": 1.78, "electronic_permittivity": 3.18, "refractive_index_at_589_nm": 1.83, "refractive_index_at_589_nm_by_polarisation": {"at 44° from a": 1.75, "at 11° from c": 1.83, "at 48° from b": 1.9}, "birefringence_at_long_wavelengths": 0.135, "birefringence_at_589_nm": 0.15, "abbe_number": 24, "onset_of_direct_absorption_at_1_per_μm_eV": 4.22, "onset_above_band_gap_eV": 0.01, "onset_of_direct_absorption_at_10_per_μm_eV": 4.32, "direct_absorption_at_589_nm_per_μm": 0, "efficiency_of_an_ideal_solar_cell_0.5_μm_thick_by_direct_absorption_percent": 0.0}, "structure": {"cell": {"a": 7.151, "b": 9.858, "c": 9.876, "alpha": 66.52, "beta": 68.83, "gamma": 87.48}, "sites": [["C", "2i", 0.0409, 0.4475, 0.2229], ["C", "2i", 0.0467, 0.6444, 0.8192], ["C", "2i", 0.073, 0.5212, 0.6478], ["C", "2i", 0.0832, 0.9214, 0.3434], ["C", "2i", 0.1176, 0.8993, 0.1917], ["C", "2i", 0.2263, 0.0498, 0.0599], ["C", "2i", 0.2492, 0.7028, 0.7354], ["C", "2i", 0.2723, 0.5846, 0.5576], ["C", "2i", 0.2828, 0.0064, 0.3013], ["C", "2i", 0.3388, 0.7868, 0.7988], ["C", "2i", 0.3596, 0.6733, 0.6035], ["C", "2i", 0.4285, 0.2434, 0.061], ["H", "2i", 0.0221, 0.1282, 0.8173], ["H", "2i", 0.0397, 0.334, 0.0773], ["H", "2i", 0.0065, 0.4467, 0.617], ["H", "2i", 0.0393, 0.0095, 0.6379], ["H", "2i", 0.0485, 0.8178, 0.45], ["H", "2i", 0.1196, 0.1271, 0.0277], ["H", "2i", 0.1968, 0.4964, 0.1546], ["H", "2i", 0.2147, 0.8113, 0.1853], ["H", "2i", 0.2762, 0.0709, 0.3702], ["H", "2i", 0.3325, 0.0438, 0.9514], ["H", "2i", 0.3603, 0.5652, 0.4532], ["H", "2i", 0.4008, 0.9329, 0.3107], ["H", "2i", 0.5197, 0.3969, 0.1248], ["O", "2i", 0.282, 0.9027, 0.8071], ["N", "2i", 0.3323, 0.1074, 0.1329], ["N", "2i", 0.4803, 0.7136, 0.8563], ["S", "2i", 0.4375, 0.3666, 0.8812], ["Cl", "2i", 0.3898, 0.2506, 0.5079]], "relaxed_in": "r²SCAN+rVV10", "starting_structure": "a measured one from the Crystallography Open Database"}, "ground_state": {"method": "r²SCAN+rVV10", "program": "dft", "energy_above_hull_meV_per_atom": 217, "magnetic_order": "none"}, "notes_on_the_results": {"notes": ["Every transition is moved up by 0.88 eV, which makes the least direct gap 4.22 eV, as in HSE06. That is also its band gap, to within 0.02 eV.", "The transition across r²SCAN+rVV10's least direct gap, at the zone-boundary point k = (0, 0.5, 0.5), is forbidden or nearly so: its Kane energy 2|p|²/m is under 0.01 eV. The first transition at that point whose mean Kane energy is 1 eV or more lies 1.40 eV higher. But absorption is strong just above that gap, so the transition across the least direct gap doesn't describe the edge.", "Some polarisation reaches 1 per μm at 4.22 eV, and each has done so by 4.66 eV. But they don't all reach it at once until 4.95 eV.", "Up to 11 eV, the mean ε₂, smoothed by 0.1 eV, has peaks of 2.0 at 4.6 eV, 2.1 at 5.2 eV and 4.7 at 5.7 eV.", "The remaining notes are on the crystal's structure and ground state.", "Its volume ends 6% smaller than in the measured structure from which it began. The calculation leaves out thermal and zero-point expansion."]}, "run_times": {"this_property": ["HSE06 single point with band energies (60 atoms, 12 k-points, bands at 6 k-points): 22 s on 16 vCPUs (AMD EPYC).", "r²SCAN+rVV10 single point with independent-particle optics (60 atoms, 36 k-points, 234 bands, k·p interpolation between the k-points): 87 s on 16 vCPUs (Intel Xeon).", "r²SCAN+rVV10 single point with independent-particle optics (60 atoms, 36 k-points, 1 k-point for the optics, 84 empty bands): 23 s on 16 vCPUs (AMD EPYC).", "Together these used 35 vCPU-minutes."]}}